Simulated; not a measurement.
{"material": "amorphous SiO₂/largely crystalline HfO₂ with an oxide layer of 75% Zr and 25% Pr", "family": "dipole layers between amorphous silica and largely crystalline hafnia", "design": {"dopant": "Pr", "codopant": "Zr", "share": 75}, "added_cations_1e14_per_cm2": {"Pr": 1.81, "Zr": 5.44}, "method": "Learned potentials made this structure. NEP89 quenched the two films, and PET-MAD relaxed them, and then, with every mass set to 25 u, melted the middle of the stack at 5000 K, held it at 3200 K for 4.5 ps, cooled it to 1400 K in 9 ps and then to 100 K, and relaxed it. r²SCAN in our DFT code at 500 eV (PAW, Γ point, dipole correction) then relaxed it for up to 12 steps, towards 0.12 eV/Å. Atoms tagged 0 stayed where the potentials put them, and those tagged 2 moved as one body. The undoped stacks' and crystalline oxides' values were calculated beforehand in our DFT code, with the same PAW files. A threshold shift is the vacuum step of a blank, which is the same stack with a layer of HfO₂, less this stack's. The learned potential is poor for open 4f shells, so it melted La in place of Pr, and only the DFT relaxation tells the two apart. There Pr is trivalent, with its 4f electrons held in the core, so their levels are left out of the gap.", "check_against_measurements": "This method missed its check: for six elements, differences between mean shifts were 0.32 V off, where 0.25 was allowed and predicting no change gives 0.44. That supports a large change's direction, and not its size. The other quantities are unchecked. No measured shift was compared for Pr. No measured shift was compared for Zr.", "limits": "There is no silicon channel, gate metal or fixed charge, and the layer was put at the interface by hand. The potentials have no explicit long-range electrostatics. PET-MAD's energies favour large dipoles more than r²SCAN's do, so it probably exaggerates differences between layers. The slab's free faces can set its gap. The melt's height is fixed by an assumed volume for each oxide, which the added thickness mostly repeats.", "note": "This is one small glass. Its step scatters from glass to glass by 0.6 to 1.2 V, depending on the layer, so only the mean of many is a prediction. A state's shares are as our DFT code divides it among the atoms, and another division would give other shares.", "caution": "Some of these results are doubtful; see the notes after them.", "zero_of_the_shifts": "The blank only adds HfO₂ to HfO₂, which should shift nothing, yet its vacuum step lies 0.26 ± 0.05 V from that of the stack with no layer, for an unknown cause. So the zero of these shifts is unsure by about that much, and those from the blank were mostly more negative than the measured ones.", "threshold_shift_of_all_cells_V": {"mean": -0.261, "standard_error": 0.068, "cells": 128, "mean_from_the_stack_with_no_layer": 0.004}, "r2SCAN": {"vacuum_step_hafnia_less_silica_eV": -2.203, "slab_gap_eV": 4.408, "highest_filled_state_shares": {"Si": 0.01, "O": 0.96, "Hf": 0.01, "Pr": 0.01, "Zr": 0.01}, "lowest_empty_state_shares": {"Si": 0.0, "O": 0.36, "Hf": 0.2, "Pr": 0.03, "Zr": 0.41}, "threshold_shift_V": 0.509, "largest_force_left_eV_per_angstrom": 0.088, "dopants": {"Pr": {"effective_coordination_number": 4.48, "oxygen_bond_angstrom": 2.351, "share_of_its_oxygens_on_Si": 0.6, "share_of_its_oxygens_on_Hf": 0.6}, "Zr": {"effective_coordination_number": 5.48, "oxygen_bond_angstrom": 2.098, "share_of_its_oxygens_on_Si": 0.26, "share_of_its_oxygens_on_Hf": 0.7}}, "Si_O_Si_bridges": 41, "oxygens_on_one_Si": 14, "O_O_bonds": 0}, "structure_from_the_learned_potentials": {"cell_angstrom": [10.5, 10.5, 29.0], "elements": "Si O O O O O Si O O O O O Si Si O Si O O O Si O O O Si O Si Si Si O O Si Si O Si Si Si O O O Si Si O Si O O Si O O O O O Si O Si O O O O Si O Si O Si O O O O O O O O O O O O O O O Hf Hf O O O O O Hf Hf Hf Hf O O O O O O O Hf O Hf Hf O Hf O Hf Hf O O O O O Hf O O O O O O Hf O O O Hf O O Hf Hf O Hf O O Hf O Hf Hf O Hf O O O O O O Hf Hf Pr O O Zr O O O O O Zr Zr O O O Zr Pr O O Zr O O O Zr", "tags": "11011111001111111000010010000111011000100000100000101010101000101110011111122212122121211121221121222221222111211212211212111112221221221112221111111111111111111111111", "positions_angstrom": [[9.704, 2.905, 11.29], [3.958, 0.158, 18.233], [5.498, 1.942, 7.663], [1.016, 0.806, 15.15], [8.86, 10.257, 14.064], [3.432, 7.827, 9.887], [2.379, 6.73, 9.319], [9.19, 2.33, 12.689], [8.62, 5.064, 6.564], [3.021, 6.167, 7.87], [3.357, 10.171, 11.358], [4.693, 7.266, 14.482], [6.314, 9.226, 10.792], [2.53, 1.396, 14.976], [9.869, 6.083, 11.264], [7.518, 9.516, 13.527], [7.098, 5.399, 14.261], [2.45, 4.68, 5.66], [6.457, 4.384, 7.892], [3.416, 8.642, 6.124], [3.221, 0.674, 7.303], [8.3, 5.904, 9.075], [1.993, 8.897, 6.92], [6.089, 3.212, 6.841], [6.259, 10.227, 14.283], [8.752, 9.887, 7.186], [2.376, 6.126, 6.355], [6.188, 8.374, 7.675], [5.011, 3.895, 5.838], [5.731, 0.222, 10.554], [3.593, 8.551, 11.332], [4.354, 0.913, 11.024], [9.232, 0.253, 5.886], [8.427, 5.536, 10.65], [0.792, 5.344, 11.617], [0.744, 7.982, 7.447], [3.233, 3.182, 7.656], [9.786, 8.64, 7.358], [1.01, 7.533, 8.968], [7.53, 5.58, 7.679], [8.826, 3.444, 6.465], [0.48, 1.343, 7.503], [0.002, 1.269, 5.944], [3.533, 9.895, 5.094], [1.964, 5.73, 10.535], [3.462, 3.5, 6.057], [7.404, 2.807, 5.993], [4.726, 8.61, 7.058], [8.807, 0.345, 8.505], [3.287, 2.171, 5.15], [4.603, 4.617, 12.831], [3.953, 1.818, 8.205], [0.577, 3.756, 11.477], [2.821, 0.724, 5.697], [3.729, 1.696, 9.763], [9.991, 2.781, 5.537], [4.619, 1.995, 12.173], [9.069, 2.975, 8.007], [4.329, 3.098, 13.333], [6.768, 6.92, 7.257], [9.789, 1.638, 8.564], [0.836, 6.633, 6.517], [0.546, 5.707, 14.707], [7.237, 9.408, 7.012], [7.508, 9.444, 11.866], [10.106, 1.837, 10.124], [1.184, 5.573, 13.202], [3.229, 7.18, 5.443], [1.272, 0.677, 5.183], [8.514, 3.911, 10.781], [6.219, 8.846, 16.767], [6.394, 8.558, 9.312], [4.061, 8.808, 20.118], [1.055, 5.301, 19.611], [6.88, 10.287, 18.948], [10.135, 5.322, 23.857], [2.078, 5.327, 23.896], [7.646, 3.579, 22.088], [2.451, 1.802, 18.494], [0.93, 0.072, 23.477], [9.076, 8.843, 20.07], [10.172, 3.571, 21.899], [2.079, 8.821, 23.896], [1.63, 5.427, 15.874], [4.88, 5.333, 23.838], [10.418, 0.041, 19.727], [3.51, 8.826, 22.362], [10.38, 3.56, 19.686], [5.035, 6.869, 19.883], [1.387, 0.023, 18.095], [4.881, 1.833, 23.84], [3.948, 6.86, 18.189], [10.172, 7.073, 21.9], [4.921, 7.078, 21.879], [9.2, 0.134, 18.012], [6.283, 2.006, 19.818], [8.763, 5.329, 22.384], [2.678, 7.91, 12.44], [8.763, 1.829, 22.384], [0.93, 7.074, 23.478], [7.648, 7.081, 22.088], [6.171, 0.081, 23.471], [4.88, 8.83, 23.836], [5.142, 10.324, 15.969], [0.932, 3.573, 23.478], [2.392, 0.073, 22.078], [4.92, 3.576, 21.883], [3.739, 1.835, 20.215], [1.028, 1.798, 19.966], [7.166, 6.281, 16.709], [6.173, 3.58, 23.471], [8.993, 1.736, 20.113], [1.441, 7.229, 18.036], [7.32, 5.331, 23.901], [3.778, 5.281, 20.288], [2.395, 3.576, 22.081], [10.135, 8.829, 23.856], [7.968, 8.745, 18.146], [8.853, 3.626, 18.339], [2.082, 1.822, 23.896], [8.866, 8.742, 16.279], [6.173, 7.081, 23.468], [9.074, 5.351, 20.259], [3.151, 1.961, 16.398], [7.762, 5.403, 18.604], [8.502, 6.868, 15.273], [3.478, 0.105, 14.639], [3.512, 1.826, 22.364], [7.323, 1.832, 23.906], [7.644, 0.082, 22.09], [5.083, 3.636, 19.803], [7.32, 8.832, 23.902], [3.511, 5.328, 22.364], [5.176, 0.255, 19.809], [2.392, 7.076, 22.077], [8.762, 8.832, 22.382], [6.329, 5.206, 20.039], [8.597, 1.79, 16.19], [4.317, 5.147, 16.323], [4.919, 0.079, 21.883], [10.14, 1.823, 23.852], [10.171, 0.069, 21.897], [0.028, 7.084, 19.708], [7.731, 1.789, 18.302], [2.359, 8.374, 14.541], [2.849, 2.641, 13.937], [5.214, 8.303, 11.662], [9.657, 0.165, 15.845], [7.496, 7.902, 13.898], [3.728, 3.542, 18.285], [6.714, 7.408, 19.018], [1.212, 3.415, 18.017], [5.419, 2.874, 14.557], [5.86, 6.232, 13.032], [5.134, 7.046, 16.41], [6.007, 1.402, 16.879], [7.153, 6.09, 11.471], [1.167, 8.838, 19.992], [2.257, 5.282, 17.815], [8.026, 3.161, 14.354], [0.075, 7.285, 14.834], [9.184, 6.916, 18.211], [4.919, 3.275, 16.54], [6.375, 3.766, 17.909], [3.614, 8.709, 16.487], [9.586, 5.009, 14.947], [2.656, 8.856, 18.454]]}, "structure_after_r2SCAN": {"cell_angstrom": [10.5, 10.5, 29.0], "elements": "Si O O O O O Si O O O O O Si Si O Si O O O Si O O O Si O Si Si Si O O Si Si O Si Si Si O O O Si Si O Si O O Si O O O O O Si O Si O O O O Si O Si O Si O O O O O O O O O O O O O O O Hf Hf O O O O O Hf Hf Hf Hf O O O O O O O Hf O Hf Hf O Hf O Hf Hf O O O O O Hf O O O O O O Hf O O O Hf O O Hf Hf O Hf O O Hf O Hf Hf O Hf O O O O O O Hf Hf Pr O O Zr O O O O O Zr Zr O O O Zr Pr O O Zr O O O Zr", "tags": "11011111001111111000010010000111011000100000100000101010101000101110011111122212122121211121221121222221222111211212211212111112221221221112221111111111111111111111111", "positions_angstrom": [[9.844, 2.845, 11.272], [4.266, -0.161, 18.06], [5.498, 1.942, 7.663], [1.275, 0.49, 15.007], [9.071, 10.027, 13.891], [3.481, 7.868, 9.809], [2.418, 6.758, 9.291], [9.408, 2.212, 12.667], [8.62, 5.064, 6.564], [3.021, 6.167, 7.87], [3.453, 10.137, 11.35], [4.808, 7.071, 14.344], [6.379, 9.137, 10.742], [2.779, 1.116, 14.829], [9.999, 6.018, 11.228], [7.682, 9.331, 13.42], [7.217, 5.236, 14.144], [2.45, 4.68, 5.66], [6.457, 4.384, 7.892], [3.416, 8.642, 6.124], [3.221, 0.674, 7.303], [8.389, 5.84, 9.04], [1.993, 8.897, 6.92], [6.089, 3.212, 6.841], [6.467, 10.033, 14.231], [8.752, 9.887, 7.186], [2.376, 6.126, 6.355], [6.188, 8.374, 7.675], [5.011, 3.895, 5.838], [5.808, 0.12, 10.432], [3.662, 8.52, 11.282], [4.465, 0.837, 10.949], [9.232, 0.253, 5.886], [8.561, 5.475, 10.604], [0.933, 5.278, 11.543], [0.744, 7.982, 7.447], [3.233, 3.182, 7.656], [9.786, 8.64, 7.358], [1.028, 7.535, 8.97], [7.53, 5.58, 7.679], [8.826, 3.444, 6.465], [0.48, 1.343, 7.503], [0.002, 1.269, 5.944], [3.533, 9.895, 5.094], [2.089, 5.71, 10.483], [3.462, 3.5, 6.057], [7.404, 2.807, 5.993], [4.726, 8.61, 7.058], [8.807, 0.345, 8.505], [3.287, 2.171, 5.15], [4.728, 4.468, 12.754], [3.953, 1.818, 8.205], [0.72, 3.695, 11.375], [2.821, 0.724, 5.697], [3.77, 1.667, 9.764], [9.991, 2.781, 5.537], [4.881, 1.884, 12.078], [9.069, 2.975, 8.007], [4.526, 2.94, 13.24], [6.768, 6.92, 7.257], [9.789, 1.638, 8.564], [0.836, 6.633, 6.517], [0.738, 5.49, 14.619], [7.237, 9.408, 7.012], [7.602, 9.331, 11.773], [10.176, 1.782, 10.102], [1.376, 5.44, 13.12], [3.229, 7.18, 5.443], [1.272, 0.677, 5.183], [8.63, 3.857, 10.826], [6.407, 8.566, 16.674], [6.446, 8.447, 9.291], [4.372, 8.514, 19.967], [1.35, 4.989, 19.443], [7.196, 10.008, 18.798], [10.474, 5.01, 23.681], [2.417, 5.016, 23.72], [7.985, 3.268, 21.912], [2.735, 1.497, 18.344], [1.269, -0.239, 23.301], [9.389, 8.547, 19.888], [10.512, 3.26, 21.724], [2.418, 8.51, 23.72], [1.799, 5.109, 15.768], [5.219, 5.022, 23.662], [10.714, -0.258, 19.546], [3.85, 8.515, 22.186], [10.675, 3.252, 19.511], [5.345, 6.58, 19.715], [1.69, -0.281, 17.958], [5.22, 1.521, 23.664], [4.245, 6.59, 18.045], [10.511, 6.762, 21.724], [5.26, 6.767, 21.704], [9.494, -0.129, 17.821], [6.581, 1.728, 19.618], [9.102, 5.018, 22.208], [2.714, 7.837, 12.329], [9.102, 1.518, 22.208], [1.27, 6.763, 23.303], [7.987, 6.77, 21.913], [6.51, -0.23, 23.296], [5.219, 8.519, 23.66], [5.329, 10.063, 15.908], [1.271, 3.262, 23.303], [2.731, -0.238, 21.902], [5.259, 3.265, 21.708], [4.052, 1.524, 20.046], [1.332, 1.495, 19.816], [7.408, 6.079, 16.586], [6.512, 3.269, 23.295], [9.305, 1.43, 19.95], [1.731, 6.919, 17.891], [7.659, 5.02, 23.725], [4.091, 4.984, 20.116], [2.734, 3.265, 21.906], [10.474, 8.518, 23.68], [8.229, 8.454, 17.98], [9.13, 3.332, 18.187], [2.421, 1.511, 23.72], [9.048, 8.523, 16.097], [6.512, 6.77, 23.292], [9.382, 5.068, 20.078], [3.427, 1.646, 16.252], [8.051, 5.132, 18.438], [8.686, 6.672, 15.119], [3.713, -0.178, 14.493], [3.851, 1.514, 22.188], [7.662, 1.521, 23.73], [7.983, -0.229, 21.914], [5.388, 3.35, 19.63], [7.659, 8.521, 23.726], [3.85, 5.017, 22.188], [5.484, -0.033, 19.634], [2.731, 6.765, 21.901], [9.101, 8.52, 22.207], [6.632, 4.912, 19.874], [8.811, 1.56, 16.025], [4.499, 4.877, 16.188], [5.258, -0.232, 21.707], [10.479, 1.512, 23.677], [10.51, -0.242, 21.721], [0.32, 6.782, 19.52], [8.028, 1.494, 18.119], [2.497, 8.188, 14.463], [3.069, 2.401, 13.836], [5.274, 8.238, 11.623], [9.867, -0.065, 15.653], [7.654, 7.719, 13.772], [4.002, 3.236, 18.141], [7.052, 7.126, 18.936], [1.49, 3.095, 17.856], [5.654, 2.701, 14.426], [5.979, 6.078, 12.907], [5.333, 6.781, 16.233], [6.24, 1.149, 16.775], [7.275, 6.055, 11.384], [1.468, 8.534, 19.842], [2.533, 4.975, 17.659], [8.191, 3.019, 14.283], [0.297, 7.07, 14.798], [9.484, 6.637, 18.01], [5.173, 3.018, 16.407], [6.649, 3.55, 17.711], [3.824, 8.424, 16.362], [9.757, 4.816, 14.793], [2.944, 8.542, 18.328]]}, "notes_on_the_results": {"known_limit": "Where our DFT code holds a lanthanide's 4f shell in the core, it uses pslibrary's PAW files with an added f projector. That projector was set by agreement with VASP, so a repeat in VASP isn't wholly independent. "}, "run_times": ["melt and quench of 2 cells with the learned potential PET-MAD, 64 runs (167 atoms): 2,138 to 7,939 s each on 4 vCPUs (AMD EPYC, Intel Xeon).", "r²SCAN relaxation in our DFT code, 128 runs (167 atoms): 136 to 1,283 s each on 16 vCPUs (AMD EPYC, Intel Xeon).", "HSE06 single point in our DFT code, 4 runs (167 atoms): 531 to 1,352 s each on 16 vCPUs (AMD EPYC, Intel Xeon)."]}